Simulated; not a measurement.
{"formula": "NiPd6Sn", "space_group": "P4/mmm", "property": "Mössbauer parameters", "of": {"nucleus": "119Sn"}, "method": {"name": "r²SCAN", "program": "dft", "known_error": "In our tests its isomer shifts missed 27 measured ones by 0.12 mm/s on average, and its splittings were typically a quarter off, and too large for tin(II)."}, "notes": ["The parameters are for atoms at rest. Velocities are for the γ ray of 23.87 keV. The splitting has the sign of eQVzz, for the excited level's tabulated quadrupole moment Q of −132 mb (Stone, IAEA, INDC(NDS)-0833, 2021).", "The hyperfine field rests on the calculated magnetic order, leaves out its orbital and dipolar parts, and isn't given as a value. At Sb in Pd₂MnSb it was 15% too large (Phys. Rev. C 13, OSTI 7362589).", "The isomer shift is against CaSnO₃ or SnO₂, from the density at the nucleus by a straight line that is fitted to the measured shifts of 27 sites. How well it ranks similar crystals hasn't been tested.", "Spin–orbit coupling is left out, which can move the gradients at and beside Sn. In our tests it moved some heavy elements' by next to nothing, and Bi's in Bi₂Se₃ by over half.", "The gradients are those of the magnetic state, whose order, uneven filling of the orbitals or slight distortion can give a site a gradient or an asymmetry that the structure's symmetry forbids.", "The remaining notes are on the crystal's structure and ground state.", "r²SCAN can give a metal moments that are too large, or that the real one lacks, and can choose the wrong order."], "caution": "The crystal's structure or ground state is in some doubt; see the notes after the results.", "values": {"sites": {"Sn": {"isomer_shift_mm_per_s": 1.56, "quadrupole_splitting_mm_per_s": -0.2, "Vzz_1e21_V_per_m2": 2.37, "asymmetry": 0.39, "Vzz_axis": "at right angles to c", "contact_hyperfine_field_T": null}}}, "structure": {"cell": {"a": 3.971, "c": 7.659}, "sites": [["Ni", "1a", 0, 0, 0], ["Pd", "1c", 0.5, 0.5, 0], ["Pd", "1d", 0.5, 0.5, 0.5], ["Pd", "4i", 0, 0.5, 0.2402], ["Sn", "1b", 0, 0, 0.5]], "relaxed_in": "r²SCAN", "starting_structure": "a calculated one from the Alexandria database"}, "ground_state": {"method": "r²SCAN", "program": "dft", "energy_above_hull_meV_per_atom": 64, "magnetic_order": "antiferromagnetic"}, "notes_on_the_results": {"notes": ["At Sn the calculation gives a contact hyperfine field of size 16.6 T.", "By Löwdin's projections, Sn's valence shell holds 1.37 s and 2.55 p electrons, of which the p orbital along the axis of Vzz holds 0.82 electrons, and the two across it 0.86 each on average. These counts move charge from anions to cations, so they compare only between sites with like neighbours, and to about 0.03 electron. In our tests an imbalance of under 0.2 electron followed the gradient poorly. In a few test crystals an s electron was worth about +3.6 mm/s of shift, and a p electron −0.4.", "The remaining notes are on the crystal's structure and ground state.", "In its magnetic order, a distortion strains the crystal by up to 0.5% and shifts atoms by up to 0.02 Å, which is averaged out in the structure that is given."]}, "run_times": {"this_property": ["r²SCAN single point with electric field gradients (16 atoms, 784 k-points, spin-polarised): 9.3 min on 32 vCPUs (Intel Xeon).", "r²SCAN single point with electric field gradients (16 atoms, 400 k-points, spin-polarised): 1.8 min on 16 vCPUs (AMD EPYC).", "r²SCAN single point (16 atoms, 400 k-points, spin-polarised): 2.1 min on 16 vCPUs (AMD EPYC).", "Together these used 6.0 vCPU-hours."]}}